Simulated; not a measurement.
{"formula": "RbTlAg2Cl6", "space_group": "R3", "property": "refractive index and optical absorption", "method": {"name": "r²SCAN+rVV10 by independent particles, moved to HSE06's gap, without excitons, local fields, phonons or spin–orbit coupling", "program": "dft", "known_error": "In our tests on 54 crystals with direct gaps over 1.2 eV, it missed the refractive index measured below the gap by 3% on average, while Abbe numbers were about a quarter too high, and absorption near the edge was often only half the measured."}, "notes": ["The onsets share the error of HSE06's gap. In our tests on 80 compounds of Cu or Ag, HSE06 missed the measured gap by 0.35 eV on average, and was usually too narrow.", "In our tests on five halides of Tl or Pb, HSE06's gap with the coupling was 0.4 to 1.0 eV narrower than the measured one.", "Coordinates of k are in the reciprocal axes of the conventional cell.", "The remaining notes are on the crystal's structure and ground state.", "r²SCAN+rVV10 puts Cu's and Ag's filled d levels too high, so such a compound's gap is typically 1 to 2 eV too narrow, and can close."], "caution": "Some of these results are doubtful; see the notes after them.", "values": {"refractive_index_at_long_wavelengths": 1.98, "electronic_permittivity": 3.91, "refractive_index_at_589_nm": 2.19, "birefringence_at_long_wavelengths": 0.003, "birefringence_at_589_nm": 0.005, "abbe_number": null, "onset_of_direct_absorption_at_1_per_μm_eV": 2.04, "onset_above_band_gap_eV": 0.21, "onset_of_direct_absorption_at_10_per_μm_eV": 2.5, "direct_absorption_at_589_nm_per_μm": 1.4, "efficiency_of_an_ideal_solar_cell_0.5_μm_thick_by_direct_absorption_percent": 20.6}, "structure": {"cell": {"a": 6.941, "c": 19.178}, "sites": [["Rb", "3a", 0, 0, 0], ["Tl", "3a", 0, 0, 0.4681], ["Ag", "3a", 0, 0, 0.277], ["Ag", "3a", 0, 0, 0.8027], ["Cl", "9b", 0.0151, 0.3408, 0.2067], ["Cl", "9b", 0.0089, 0.5706, 0.0463]], "relaxed_in": "r²SCAN+rVV10", "starting_structure": "a calculated one from the Alexandria database"}, "ground_state": {"method": "r²SCAN+rVV10", "program": "dft", "energy_above_hull_meV_per_atom": 42, "magnetic_order": "none"}, "notes_on_the_results": {"notes": ["Every transition is moved up by 0.93 eV, which makes the least direct gap 1.85 eV, as in HSE06. The band gap in HSE06 is 1.83 eV, and without phonons nothing is absorbed between the two.", "The transition across r²SCAN+rVV10's least direct gap, at a point near k = (0, 0, 0.14), is weak: its Kane energy 2|p|²/m is 0.03 eV, as a mean over polarisations (0.05 across c and 0.00 along c). The first transition at that point whose mean Kane energy is 1 eV or more lies 2.45 eV higher.", "Some polarisation reaches 1 per μm at 1.98 eV, and at 2.14 eV all of them do, a spread of 0.16 eV. By axis, it is first reached at 1.98 eV across c and 2.14 eV along c.", "Up to 9 eV, the mean ε₂, smoothed by 0.1 eV, has peaks of 1.4 at 2.5 eV, 1.5 at 3.3 eV, 1.8 at 3.9 eV and 3.5 at 6.5 eV.", "Light of 589 nm lies above the direct gap, so the index there is the real part of a complex one, which we haven't tested and which can change fast with the wavelength. The mean index doesn't rise from 656 nm to 486, where it is 2.14 and 1.96, so it has no Abbe number.", "Sunlight (AM1.5G) offers 19.0 mA/cm² above the band gap of 1.83 eV, of which a film 500 nm thick on a mirror, with no reflection at its front, absorbs 14.7. With only the radiative loss of a perfect absorber with that gap, a film's efficiency would be 20.6%. That is as uncertain as the absorption near the edge.", "The shift exceeds the gap that it corrects, so the strength of the absorption near the edge is uncertain. If p, d or f levels of Tl form a band edge, spin–orbit coupling mixes them, which can brighten a weak or forbidden transition, though not one that parity forbids, and can shrink the spread between polarisations."]}, "run_times": {"this_property": ["HSE06 single point with band energies (10 atoms, 4×4×4 k-mesh, bands at 2 k-points): 62 s on 16 vCPUs (Intel Xeon).", "r²SCAN+rVV10 single point with independent-particle optics (10 atoms, 5×5×5 k-mesh, 100 bands, k·p interpolation between the k-points): 68 s on 4 vCPUs (Intel Xeon).", "r²SCAN+rVV10 single point with independent-particle optics (10 atoms, 5×5×5 k-mesh, 1 k-point for the optics, 16 empty bands): 63 s on 4 vCPUs (Intel Xeon).", "Together these used 25 vCPU-minutes."]}}